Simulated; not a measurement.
{"film": "amorphous In–Ga–Zn oxide (In:Ga:Zn = 3:1:2)", "defect": "an oxygen vacancy", "method": "Plane-wave PAW DFT in VASP 6.6.1, with the potentials In_d, Ga_d_GW, Zn, O and H, at 450 eV, in a periodic amorphous cell of about 72 metal atoms, made self-consistent at the one k-point (¼, ¼, ¼). Each run begins with a rough one in PBEsol, which in a charged cell gives a BRMIX warning, as it starts from neutral atoms. Every run is a single point at a structure that r²SCAN relaxed in our DFT code, in a cell that a learned potential had quenched. A defect's structure is a minimum from a search about one site. It needn't be the lowest there, nor its charge the stable one. The cell has one defect for about 100 O, and a uniform background cancels any charge. Its O are matched to the perfect film's by the least movement, which also names any vacant site, and a distance from the defect is from the nearest of that site and its H. The O K edge is the absorption of X-rays by one O's 1s electron, in the dipole approximation, as the mean of three polarisations. The cell is made self-consistent, without spin, with a whole 1s electron or half of one taken from that O and from the cell, in the meta-GGA r²SCAN or LAK. With that density held, the empty levels are found at four special k-points. A line's energy is its level, plus the cost in total energy of the whole hole in the same functional, plus one constant for each method, which puts crystalline ZnO's highest peak at 537.6 eV, the median of seven published spectra, which span 1.1 eV. Lines are Gaussians, 1 eV wide at half height, and there are no vibrations or excitations of a second electron. Everything is for 528 to 548 eV. The edge is where the cross-section first reaches 0.25 Mb, the mean energy is weighted by it, and a peak is a maximum that stands out by 3% of the highest. An initial-state shift is the depth of r²SCAN's 1s level with no hole, less the mean in the perfect cell. For that, the levels of the half of the atoms that lie furthest from the defect are aligned with the perfect cell's. The O is the hydroxyl's, or at a vacancy the one within 4 Å whose level the vacancy changes most, up or down. It's compared with the O at the same site of the perfect film. A film's spectrum would be the mean over all its O. The initial-state shifts aren't corrected for the charged defect's periodic images or background. In, Ga and Zn count as bonded to O within 2.65, 2.35 and 2.5 Å, and to H within 2.45, 2.2 and 2.25, and H to O within 1.3.", "film's_making": "The film is modelled by 7 cubic, periodic and stoichiometric cells of 168 atoms, with no surface and no hydrogen of their own. A learned potential cooled each from a melt, at 10 K/ps from 1,900 to 700 K, at no pressure. 1 more of this film's cells was dropped for beginning to crystallise. r²SCAN relaxed the cells to zero pressure, though a cube keeps a shear stress of about 1 GPa, and aged them: it put a vacancy (neutral, and +2) or a proton at each O, or a hydride beside each metal atom, relaxed, undid that and relaxed again, and kept any form that was over 0.04 eV lower with no O–O or metal–metal bond. A wider search can still find lower ones. A sputtered or ALD film isn't made so, and its structure may differ.", "known_errors": "At three sites in r²SCAN with a whole hole, a 3×3×3 mesh in place of the four k-points changed the cross-section by 1% on average, and moved the edge and peaks by at most 0.1 eV, though a faint peak can come or go. No larger cell was tried, and no second code has repeated a spectrum.", "lab_check": "Six measured peaks of crystalline β-Ga₂O₃, In₂O₃ and Mg(OH)₂ were compared with our nearest ones. On the scale that we had fixed beforehand, from the highest peaks of ZnO and MgO, r²SCAN's with a whole hole were 1.0 eV off on average, or 30% of the peaks' spacing, which misses our bar of 15%. That matched different peaks of MgO, so after seeing the spectra we set the scale here on ZnO alone. On it the miss is 0.5 eV (15%) with a whole hole in either functional, which is no fresh test. Half a hole does as well on the oxides, but gives no separate first peak in the hydroxide. The heights weren't checked, and we found no measured spectrum of a film like these or of a defect.", "series": "O K edges: oxygen vacancies in amorphous In–Ga–Zn oxide (In:Ga:Zn = 3:1:2)", "cell": {"name": "cell 6, site 94", "atoms_with_no_defect": "In36 Ga12 Zn24 O96", "side_Å": 12.86, "film's_density_g/cm³": 6.19}, "charge": "+2", "metals_about_the_vacant_site_in_the_perfect_film": "In2GaZn", "atoms_within_4_Å_of_the_defect_or_described_below,_by_their_numbers_in_this_cell,_xyz_in_Å": "the vacant site: 0.00 0.00 0.00; O 96: -0.04 0.54 1.58; In 29: -1.58 -0.85 0.80; Ga 46: 1.40 -0.76 1.43; O 75: 0.22 -2.12 1.05; In 33: -0.90 2.38 0.68; O 76: -2.48 1.02 0.06; Zn 69: -0.68 -1.27 -2.42; O 131: 2.77 -0.56 0.31; O 146: -1.99 -1.85 -1.03; O 154: -0.54 2.52 -1.44; Zn 52: 2.57 -1.15 -1.50; O 97: 0.96 -2.28 -2.03; O 164: -1.22 0.46 -3.05; O 112: 2.17 0.33 -2.66; In 24: 0.68 1.65 -3.01; Zn 68: 2.54 2.30 1.24; In 11: 0.49 -3.63 -0.44; O 134: 0.94 3.49 0.76; In 32: -2.49 1.89 -2.17; O 94: 1.99 -1.04 3.15; In 5: 0.57 0.76 3.79; O 157: -2.70 -1.80 2.23", "about_this_form": ["The film doesn't go back once this defect is undone, so its changes include a lasting rearrangement."], "O": "atom 96", "is": "the most changed O within 4 Å", "neighbours_(and_how_many_O_each_metal_has)": "Ga at 1.94 Å (4 O), In at 2.22 Å (5 O), In at 2.22 Å (5 O), In at 2.30 Å (6 O)", "from_the_defect_Å": 1.67, "in_the_perfect_film": "In at 2.11 Å (6 O), In at 2.14 Å (6 O), In at 2.18 Å (6 O), In at 2.43 Å (7 O), Zn at 2.49 Å (5 O)", "moved_from_there_Å": 1.65, "initial-state_shift_in_r²SCAN_eV": 0.86, "of_which_the_change_from_the_perfect_film_eV": 1.21, "absorption_in_the_perfect_film": {"cross-section_in_Mb_at_every_0.5_eV_from_528_eV": {"r²SCAN, whole hole": "0.00 0.00 0.00 0.00 0.01 0.02 0.07 0.17 0.34 0.69 1.03 1.00 0.79 0.67 0.65 0.56 0.49 0.47 0.53 0.67 0.81 0.90 0.91 0.85 0.74 0.68 0.65 0.57 0.46 0.35 0.36 0.41 0.38 0.34 0.29 0.27 0.29 0.28 0.26 0.26 0.27", "r²SCAN, half a hole": "0.00 0.00 0.00 0.01 0.03 0.06 0.12 0.22 0.42 0.77 1.01 1.00 0.86 0.77 0.71 0.63 0.55 0.52 0.60 0.75 0.88 0.96 1.06 1.05 0.97 0.95 0.90 0.74 0.54 0.47 0.49 0.48 0.45 0.39 0.35 0.36 0.34 0.31 0.31 0.31 0.32", "LAK, whole hole": "0.00 0.00 0.00 0.00 0.01 0.03 0.08 0.17 0.35 0.68 0.99 0.96 0.76 0.66 0.64 0.55 0.47 0.43 0.49 0.63 0.77 0.85 0.87 0.83 0.72 0.65 0.62 0.55 0.46 0.37 0.37 0.42 0.38 0.33 0.28 0.27 0.29 0.27 0.26 0.26 0.27"}, "peaks_in_eV_(and_Mb)": {"r²SCAN, whole hole": "533.2 (1.07), 538.8 (0.91), 543.5 (0.41)", "r²SCAN, half a hole": "533.2 (1.04), 539.2 (1.08)", "LAK, whole hole": "533.2 (1.02), 538.9 (0.87), 543.5 (0.42)"}, "edge_eV": {"r²SCAN, whole hole": 531.78, "r²SCAN, half a hole": 531.62, "LAK, whole hole": 531.76}, "mean_energy_eV": {"r²SCAN, whole hole": 538.43, "r²SCAN, half a hole": 538.62, "LAK, whole hole": 538.46}}, "absorption_with_the_defect": {"cross-section_in_Mb_at_every_0.5_eV_from_528_eV": {"r²SCAN, whole hole": "0.00 0.00 0.00 0.00 0.00 0.00 0.02 0.07 0.20 0.48 0.88 1.21 1.15 1.01 0.93 0.88 0.80 0.78 0.81 0.71 0.57 0.50 0.57 0.69 0.66 0.53 0.45 0.41 0.36 0.32 0.30 0.28 0.25 0.22 0.20 0.21 0.23 0.24 0.27 0.33 0.39", "r²SCAN, half a hole": "0.00 0.00 0.00 0.00 0.00 0.02 0.05 0.14 0.28 0.50 0.83 1.04 1.10 1.15 1.06 0.93 0.88 1.00 1.10 0.97 0.74 0.68 0.84 0.91 0.80 0.66 0.60 0.53 0.46 0.42 0.38 0.33 0.28 0.24 0.24 0.25 0.26 0.29 0.33 0.38 0.41", "LAK, whole hole": "0.00 0.00 0.00 0.00 0.00 0.01 0.03 0.08 0.21 0.51 0.92 1.19 1.10 0.97 0.90 0.87 0.80 0.76 0.77 0.67 0.53 0.47 0.53 0.66 0.66 0.52 0.43 0.40 0.35 0.31 0.29 0.28 0.26 0.23 0.21 0.21 0.23 0.24 0.27 0.33 0.39"}, "peaks_in_eV_(and_Mb)": {"r²SCAN, whole hole": "533.6 (1.23), 539.6 (0.70)", "r²SCAN, half a hole": "534.4 (1.15), 537.0 (1.10), 539.4 (0.92)", "LAK, whole hole": "533.6 (1.19), 539.7 (0.69)"}, "edge_eV": {"r²SCAN, whole hole": 532.11, "r²SCAN, half a hole": 531.9, "LAK, whole hole": 532.08}, "mean_energy_eV": {"r²SCAN, whole hole": 537.95, "r²SCAN, half a hole": 538.17, "LAK, whole hole": 537.94}}, "change_from_the_perfect_film_eV": {"edge": {"r²SCAN, whole hole": 0.33, "r²SCAN, half a hole": 0.29, "LAK, whole hole": 0.32}, "mean energy": {"r²SCAN, whole hole": -0.48, "r²SCAN, half a hole": -0.46, "LAK, whole hole": -0.52}}, "run_times": ["r²SCAN ground state, with core levels and field gradients, in VASP, 2 runs (167 to 168 atoms): 544 to 914 s each on 16 vCPUs (Intel Xeon).", "r²SCAN single point with a core hole, and its absorption at that density, in VASP, 2 runs (167 to 168 atoms): 1,387 to 2,542 s each on 16 vCPUs (AMD EPYC).", "r²SCAN single point with half a core hole, and its absorption at that density, in VASP, 2 runs (167 to 168 atoms): 1,464 to 1,695 s each on 16 vCPUs (AMD EPYC).", "LAK single point with a core hole, and its absorption at that density, in VASP, 2 runs (167 to 168 atoms): 1,612 to 3,745 s each on 16 vCPUs (AMD EPYC).", "LAK ground state, with core levels and field gradients, in VASP, 2 runs (167 to 168 atoms): 551 to 1,450 s each on 16 vCPUs (AMD EPYC)."]}